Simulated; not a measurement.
{"formula": "SrBiO3", "space_group": "R3", "property": "Seebeck coefficient against doping and temperature", "of": {"carriers": "holes"}, "method": {"name": "Boltzmann equation at a constant relaxation time, on r²SCAN's bands with spin–orbit coupling", "program": "The DFT code and BoltzTraP2 26.3.1", "known_error": "In our only tests with gaps over 1 eV in r²SCAN, on three oxides and TiCoSb, whose gaps reach 2.2 eV, it fell short of all 14 measured coefficients, typically by a third."}, "notes": ["BoltzTraP2 interpolated the bands from 77 k-points that symmetry leaves distinct, and misses further points near the edges by about 1 meV.", "Each mass is that of one parabolic band with as many holes and the same conductivity or Seebeck coefficient.", "The values without an axis are for grains of all orientations side by side.", "While one sign of carrier conducts, the coefficient depends on how the relaxation time changes with energy, and not on its length. The second set of values has scattering in proportion to the density of states, which in doped crystals missed measurements by more, nearly always falling short, and sometimes had the wrong sign.", "Doping only moves the Fermi level in the static crystal's bands, which is crude at 10²¹ per cm³. Phonon drag and polarons are left out, and whether the crystal can be so doped or so heated isn't calculated.", "The remaining notes are on the crystal's structure and ground state.", "The gap in r²SCAN is typically 20 to 30% too narrow, by our tests."], "caution": "Some of these results are doubtful; see the notes after them.", "structure": {"cell": {"a": 6.001, "c": 15.801}, "sites": [["Sr", "3a", 0, 0, 0], ["Sr", "3a", 0, 0, 0.2686], ["Bi", "3a", 0, 0, 0.4842], ["Bi", "3a", 0, 0, 0.7834], ["O", "9b", 0.0628, 0.388, 0.066], ["O", "9b", 0.068, 0.7305, 0.55]], "relaxed_in": "r²SCAN", "starting_structure": "a calculated one from the Alexandria database"}, "values": {"net_doping_per_cm3": [1e+18, 1e+19, 1e+20, 1e+21], "seebeck_coefficient_microvolt_per_K": {"300 K": [841, 643, 444, 242], "600 K": [854, 656, 457, 255], "900 K": [856, 658, 459, 256]}, "seebeck_coefficient_with_scattering_by_density_of_states_microvolt_per_K": {"300 K": [916, 718, 520, 322], "600 K": [962, 764, 565, 364], "900 K": [957, 758, 560, 357]}, "seebeck_coefficient_by_axis_microvolt_per_K": {"a": {"300 K": [840, 642, 443, 240], "600 K": [852, 654, 455, 253], "900 K": [854, 655, 457, 254]}, "c": {"300 K": [848, 650, 451, 250], "600 K": [867, 669, 470, 268], "900 K": [868, 670, 471, 269]}}, "conductivity_over_relaxation_time_1e18_per_ohm_m_s": {"300 K": [0.002, 0.02, 0.2, 2.0], "600 K": [0.0017, 0.017, 0.17, 1.7], "900 K": [0.0015, 0.015, 0.15, 1.5]}, "conductivity_over_relaxation_time_by_axis_1e18_per_ohm_m_s": {"a": {"300 K": [0.0026, 0.026, 0.26, 2.6], "600 K": [0.0022, 0.022, 0.22, 2.2], "900 K": [0.0019, 0.019, 0.19, 1.9]}, "c": {"300 K": [0.00085, 0.0085, 0.085, 0.84], "600 K": [0.0008, 0.008, 0.08, 0.79], "900 K": [0.00075, 0.0075, 0.075, 0.74]}}, "fermi_level_below_the_valence_band_top_eV": {"300 K": [-0.21, -0.15, -0.09, -0.03], "600 K": [-0.45, -0.33, -0.21, -0.08], "900 K": [-0.68, -0.51, -0.33, -0.14]}, "conductivity_mass_in_electron_masses": {"300 K": [14, 14, 14, 14], "600 K": [16, 16, 16, 17], "900 K": [18, 18, 18, 19]}, "seebeck_mass_in_electron_masses": {"300 K": [15, 15, 15, 14], "600 K": [8.2, 8.2, 8.1, 7.6], "900 K": [5.5, 5.5, 5.5, 5.1]}, "highest_power_factor_over_relaxation_time_1e10_W_per_m_K2_s": {"300 K": 12, "600 K": 11, "900 K": 9.9}, "doping_at_that_power_factor_per_cm3": {"300 K": 1e+21, "600 K": 1e+21, "900 K": 1e+21}, "seebeck_coefficient_at_that_power_factor_microvolt_per_K": {"300 K": 242, "600 K": 255, "900 K": 256}, "gap_of_these_bands_eV": 2.11}, "ground_state": {"method": "r²SCAN", "program": "dft", "energy_above_hull_meV_per_atom": 39, "magnetic_order": "none"}, "notes_on_the_results": {"notes": ["The holes are so heavy that they may hop rather than move in bands, which the calculation assumes.", "The bands have a gap of 2.11 eV, against a gap of 2.12 eV without spin–orbit coupling.", "Within 0.3 eV of their top, the valence bands have maxima at the zone-boundary point k = (0.5, 0, 0.5) (one valley). Here k is in the reciprocal axes of the conventional cell. Valleys with a barrier of under 15 meV between them count as one.", "The highest power factor is sought among the dopings of 10¹⁷ to 10²¹ per cm³ that give the coefficient the carriers' own sign, and leave the Fermi level within 0.5 eV of the gap. At 300, 600 and 900 K it is still rising at one of those limits.", "The remaining notes are on the crystal's structure and ground state.", "The crystal lies 39 meV per atom above another structure of this formula, a measured one (COD 1008815) in space group P2_1/c."]}, "run_times": {"this_property": ["r²SCAN+SOC single point with band energies, 2 runs (10 atoms, 4×4×4 k-mesh): 23 s (bands at 40 k-points) and 28 s (bands at 77 k-points) on 16 vCPUs (Intel Xeon).", "BoltzTraP2, band interpolation and Boltzmann transport (10 atoms, 10 bands, 77 irreducible k-points): 5 s on 4 vCPUs (AMD EPYC).", "BoltzTraP2, band interpolation and search for valleys (10 atoms, 10 bands, 77 irreducible k-points): 2 s on 4 vCPUs (AMD EPYC).", "Together these used 14 vCPU-minutes."]}}